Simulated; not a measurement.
{"formula": "K2NaPuF6", "space_group": "P2_1/c", "property": "Bader charges", "method": {"name": "r²SCAN+U (U = 1 eV on Pu), with Bader's analysis of the density", "program": "our DFT code", "known_error": "In our tests on over 100 crystals, our DFT code's and VASP's mean charges of an element differed by 0.01 e in the median, and by about 0.3 e at most, in perchlorates, where our DFT code's match a calculation with all the electrons."}, "notes": ["A Bader charge is not an oxidation state: in a salt it's usually smaller, and in an alloy it also counts how the atoms share the space.", "Our own script averages the atoms' charges, and gives any maximum of the density on a bond between two like atoms of a non-metal or metalloid to those atoms.", "The values leave out spin–orbit coupling.", "The remaining notes are on the crystal's structure and ground state.", "With spin–orbit coupling a gap in r²SCAN+U is usually too narrow, so it needn't be nearer the real one than the gap without.", "r²SCAN+U can choose the wrong magnetic order, or give one to a crystal that really has none."], "caution": "The crystal's structure or ground state is in some doubt; see the notes after the results.", "values": {"mean_charges_e": {"K": 0.89, "Na": 0.91, "Pu": 2.26, "F": -0.83}, "mean_basin_volumes_Å3": {"K": 19.7, "Na": 8.2, "Pu": 18.9, "F": 17.7}}, "structure": {"cell": {"a": 6.209, "b": 6.322, "c": 10.574, "beta": 123.73}, "sites": [["K", "4e", 0.2241, 0.0491, 0.7443], ["Na", "2a", 0, 0, 0], ["Pu", "2d", 0.5, 0, 0.5], ["F", "4e", 0.153, 0.2082, 0.4464], ["F", "4e", 0.2347, 0.7164, 0.4418], ["F", "4e", 0.3511, 0.0399, 0.2504]], "relaxed_in": "r²SCAN+U (U = 1 eV on Pu)", "starting_structure": "a calculated one from the Alexandria database"}, "ground_state": {"method": "r²SCAN+U", "program": "our DFT code", "energy_above_hull_meV_per_atom": 50, "magnetic_order": "ferromagnetic", "kind_of_order_is_decided_in_this_method": false}, "notes_on_the_results": {"notes": ["The remaining notes are on the crystal's structure and ground state.", "The ground state's moments on plutonium are the spins alone, without the orbital moments that spin–orbit coupling brings. The real moments on plutonium, and their order, may be quite different, or they may vanish.", "The magnetic order is undecided, since the lowest states are too close to rank with confidence."]}, "run_times": {"this_property": ["Our DFT code, r²SCAN+U single point with Bader charges (20 atoms, 120 k-points, spin-polarised): 3.0 min on 16 vCPUs (Intel Xeon)."]}}